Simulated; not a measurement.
{"formula": "MgAg6Zn", "space_group": "P-6m2", "property": "orbital make-up of the electronic states", "method": {"name": "r²SCAN, with Löwdin's projections of the states", "program": "our DFT code", "known_error": "In our tests on 61 crystals, our DFT code and VASP agreed within 0.05 eV on a centre and 1 point on a share nine times in ten, but another choice of orbitals often changes a share by 10 to 60% of itself, and typically moves a centre by 0.1 eV, or by 0.3 for an early metal's d and 0.7 for a metal's p."}, "notes": ["Our DFT code projects the states on free atoms' orbitals, made orthogonal by Löwdin's method, and our own script averages over energy, so counts and shares are approximate.", "A shell's centre is the mean energy of the middle 80% of its filled states, over all its element's atoms, and its marks are the means around their 10% and 90% points. Its count includes its share of the bonds, so a formally empty shell has one too.", "In our tests against measurement (in arXiv:1505.05245 and arXiv:2007.11150), r²SCAN put the d states of Zn and Cd 1.6 to 3.2 eV too high.", "Energies are from the Fermi level, and states are counted down to −12 eV, or −17 for Zn 3d. A shell may have gaps between its marks, so its centre is a mean and needn't be a level. Weight in a distant band can pull a mark far out, and the centre too.", "Densities of states are of both spins, and are converged to about 5%, except beside narrow peaks and in dips. Those at the Fermi level are averaged over about 0.1 eV, so beside a steep edge they take in its tail."], "caution": "Some of these results are doubtful; see the notes after them.", "values": {"filled_shells": {"Ag 4d": {"electrons_per_atom": 9.9, "centre_eV": -5.05, "lower_mark_eV": -6.3, "upper_mark_eV": -3.8}, "Zn 3d": {"electrons_per_atom": 10.0, "centre_eV": -7.6, "lower_mark_eV": -7.7, "upper_mark_eV": -7.0}}, "states_at_the_fermi_level_per_eV_per_atom": 0.23, "mean_states_per_eV_per_atom_in_ranges_from_the_fermi_level": {"−1.5 to 0 eV": 0.27, "−0.3 to 0 eV": 0.28, "0 to 0.3 eV": 0.22, "0 to 1.5 eV": 0.27}, "shares_at_the_fermi_level_percent": {"Ag 4d": 10, "the rest": 90}, "states_at_the_fermi_level_per_eV_per_atom_of_its_element": {"Ag 4d": 0.031, "Zn 3d": 0.004}}, "structure": {"cell": {"a": 5.776, "c": 4.689}, "sites": [["Mg", "1a", 0, 0, 0], ["Ag", "3j", 0.4978, 0.5022, 0], ["Ag", "3k", 0.8334, 0.1666, 0.5], ["Zn", "1d", "1/3", "2/3", 0.5]], "relaxed_in": "r²SCAN", "starting_structure": "a calculated one from the Open Quantum Materials Database"}, "ground_state": {"method": "r²SCAN", "program": "our DFT code", "energy_above_hull_meV_per_atom": 17, "magnetic_order": "none"}, "notes_on_the_results": {"notes": ["Within 1.5 eV of the Fermi level the density of states, per eV and atom and averaged over about 0.1 eV, is highest (0.31) at +0.85 eV. Within 1.5 eV of the Fermi level it is lowest (0.21) at +0.05 eV.", "The rest of the states lies in shells that aren't named, such as most elements' outer s, or in no orbital, as between the atoms. At the Fermi level it is so large that the named shells are a poor description. Most metals' empty p shells aren't projected on, so their neighbours' counts and shares take in part of that weight."]}, "run_times": {"this_property": ["Our DFT code, r²SCAN single point with density of states (8 atoms, 392 k-points, 2,366-point k-mesh for the density of states): 1.9 min on 4 vCPUs (Intel Xeon)."]}}